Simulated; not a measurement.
{"step": "Al(EtCp)(CH3)* → Al(CH3)* + (EtCp)*", "abbreviations": {"EtCp": "ethylcyclopentadienyl, C7H9"}, "face": "RuAl(110)", "about": "Part of a network of reactions for the thermal atomic layer deposition of RuAl on itself. The slab was cut from the crystal at rev-vdW-DF2's lattice (a = 2.993 Å), and is 6.3 Å thick, with its lowest 50% of atoms held and Al and Ru outermost. In rev-vdW-DF2 its surface energy is 42% above that of the lowest face that was tried, (100), at chemical potentials midway between those of the film's equilibria with its two neighbouring solids. In rev-vdW-DF2's tests of this slab with Cl, CO and an adatom, a finer k-mesh than the energies' moved an energy of adsorption by up to 0.007 eV (0.4%), a wider cell (where the site was the same) by 0.01 eV (0.6%), and more held layers by 0.05 eV (2.7%), where the percentages are of those energies' mean size. The clean slab has no moment in rev-vdW-DF2, but r²SCAN+rVV10 has a magnetic state that is 1 meV an atom lower, which isn't used.", "method": "Plane-wave PAW DFT in our DFT code. rev-vdW-DF2 made the structures and vibrations, from starts that learned potentials proposed, and r²SCAN+rVV10, optB88-vdW and RPBE are single points on those structures. optB88-vdW is close kin to rev-vdW-DF2, so their agreement shows little, and RPBE has no dispersion, so it binds large fragments too weakly. A star marks what is adsorbed. Each fragment is alone in its cell on a clean face, where a film that grows is crowded and rough. Energies are electronic, with no zero-point energy unless they say so. The slab is Al32Ru32, with its lowest 32 atoms held, in a cell of 1.01 nm² by 25 Å, with a dipole correction. Its k-mesh is 2×2 shifted for structures and 3×3 for energies, which are extrapolated from a Gaussian smearing of 0.2 eV. Each energy had a search for lower electronic states. rev-vdW-DF2's also tested for a magnet, and the other methods have spin only where it found one. Wavenumbers are with the slab held still, so by the reduced mass the stretch of a bond to one of its atoms is too low, by up to about half where that atom is much the lighter. Reactants and products are each at their lowest found, and apart, from runs that aren't among those timed here. Atoms count as bonded within 1.22 times the sum of their covalent radii plus 0.1 Å, and hollows of different stacking aren't told apart.", "search": "The learned potential PET-MAD began 32 scans, and refined the lowest, which it also tried at 24 other places. Another learned potential climbed from 32 copies of the lowest tops. DFT tried 4 of the lowest paths, and a lower one may exist. Moves between sites and conformers are taken to be faster than the step. One calculator jumped between all these structures, which is the likely cause of any warning on its trajectory's energy.", "known_errors": ["Against 15 barriers of small molecules on Ru, Rh, Ir and NiAl, derived from measurements (three are those of functionals that match molecular beams, one of them RPBE), the mean absolute error was 0.41 eV (46% of the mean size) in rev-vdW-DF2, 0.50 (55%) in r²SCAN+rVV10, 0.35 (39%) in optB88-vdW and 0.16 (18%) in RPBE. On average rev-vdW-DF2 put the 7 from the gas 0.56 eV (77%) too low, the 5 splittings on the surface 0.29 eV (31%) too low and the 3 recombinations 0.28 eV (22%) too high. In rev-vdW-DF2, 29 differences between them of over 0.2 eV (0.87 on average) were 58% off, and 86% had the right sign. So rev-vdW-DF2 missed our pass mark (0.2 eV and 25%, with differences under 50% off and 85% right in sign). RPBE met it. Trends between faces are barely tested. No measured case had a halogen, a precursor or a large ligand, or was on Mo or a silicide.", "In all 26 whole reactions that were checked against tabulated enthalpies (of metal halides, carbonyls and RuO₄), all four methods put the way from the gaseous precursor to the film too far uphill, by a mean 1.6 to 1.9 eV a molecule (47% to 57% of the mean size). Their spread doesn't show this error, and how it's shared among the steps is unknown.", "A random 162 steps were searched again on PET-MAD alone, about three times as hard and from another seed. In rev-vdW-DF2 its top was over 0.1 eV lower (about 14% of a typical barrier) in 24, and that much higher in 11. Only 10 of the lower ones were converged saddles that lead to the products, and those were at most 0.5 eV lower.", "As a test of the program alone, VASP made r²SCAN+rVV10 single points on the same structures for 1099 steps of smaller fragments without spin. Its barriers differed from our DFT code's by a mean 0.004 eV (0.6% of their mean size), and by at most 0.03."], "outcome": "The top is a saddle that was converged on DFT's forces, with a negative curvature along its mode. DFT relaxations from its two sides gave the structures before and after it. Those could stop at 0.05 eV/Å, so either may be a shelf and no true minimum.", "top_above_the_reactants_eV": {"rev-vdW-DF2": 0.07, "r²SCAN+rVV10": 0.08, "optB88-vdW": 0.07, "RPBE": 0.06, "range": "0.02 eV, of values near zero (0.01 eV without RPBE)"}, "reaction_energy_eV": {"rev-vdW-DF2": -0.4, "r²SCAN+rVV10": -0.54, "optB88-vdW": -0.34, "RPBE": -0.59, "range": "0.25 eV, 53% of their mean size (0.20 eV without RPBE)", "signs": "agree"}, "rates": {"about": "By transition-state theory, at kT/h over the highest in free energy of the top and the two sides, with no tunnelling, diffusion or count of equivalent paths. Where two fragments meet, a constant is per site, and is to be multiplied by both coverages. The adsorbate's atoms vibrate harmonically on a rigid slab, with imaginary modes and those under 50 cm⁻¹ raised to that, which understates the entropy of what is loosely bound.", "°C": [200, 300, 400], "forward": {"rev-vdW-DF2_zero_point_change_to_the_top_eV": -0.01, "rev-vdW-DF2_prefactor_over_the_top_at_300_°C_per_s": "5.3e+12", "log10_rate_constant_per_s": {"rev-vdW-DF2": [12.0, 12.2, 12.3], "r²SCAN+rVV10": [12.0, 12.1, 12.2], "optB88-vdW": [12.1, 12.2, 12.3], "RPBE": [12.2, 12.3, 12.4], "range": [0.2, 0.2, 0.2], "range_without_RPBE": [0.1, 0.1, 0.1]}}, "backward": {"rev-vdW-DF2_zero_point_change_to_the_top_eV": -0.03, "rev-vdW-DF2_prefactor_over_the_top_at_300_°C_per_s": "1.1e+12", "log10_rate_constant_per_s": {"rev-vdW-DF2": [7.3, 8.2, 8.8], "r²SCAN+rVV10": [5.7, 6.8, 7.6], "optB88-vdW": [7.9, 8.7, 9.2], "RPBE": [5.5, 6.7, 7.5], "range": [2.4, 2.0, 1.7], "range_without_RPBE": [2.2, 1.9, 1.6]}}}, "in_rev-vdW-DF2": {"apart": {"Al(EtCp)(CH3)*": "Al to 2 Al and 2 Ru; C to 1 Ru (×4); C to 1 Al", "Al(CH3)*": "Al to 2 Al and 2 Ru", "(EtCp)*": "C to 1 Ru (×3); C to 1 Al and 1 Ru (×2)"}, "along_the_path": {"before": {"eV_against_the_top_on_the_structures_mesh": -0.06, "parting_Al1–C20_Å": 2.24, "bonded": "Al to 2 Al and 2 Ru; C to 1 Ru (×4); C to 1 Al"}, "top": {"eV_against_the_top_on_the_structures_mesh": 0.0, "parting_Al1–C20_Å": 2.67, "bonded": "Al to 2 Al and 2 Ru; C to 1 Ru (×4); C to 1 Al"}, "after": {"eV_against_the_top_on_the_structures_mesh": -0.52, "parting_Al1–C20_Å": 3.43, "bonded": "Al to 2 Al and 2 Ru; C to 1 Ru (×2); C to 1 Al and 1 Ru (×3)"}}, "at_the_top": {"bonds_to_the_slab_Å": {"Al1–Ru(s)": [2.48, 2.48], "Al1–Al(s)": [2.69, 2.87], "C13–Ru(s)": [2.27], "C14–Ru(s)": [2.26], "C16–Ru(s)": [2.25], "C18–Ru(s)": [2.26], "C20–Al(s)": [2.25]}, "own_bonds_Å": {"Al1–C2": 1.97, "C6–C10": 1.52, "C10–C13": 1.52, "C13–C14": 1.44, "C14–C16": 1.49, "C16–C18": 1.43, "C13–C20": 1.5, "C18–C20": 1.49}, "bader_charge_e": 0.18, "bader_charges_e": {"Al1": 1.79, "C2": -0.71, "C6": 0.03, "C10": 0.06, "C13": -0.1, "C14": -0.17, "C16": -0.16, "C18": -0.14, "C20": -0.48}, "work_function_eV": {"clean": 4.91, "with_it": 4.19}, "d_band_centre_of_the_bonded_atoms_when_clean_eV": -0.83, "largest_move_of_a_slab_atom_Å": 0.14, "wavenumbers_cm-1": "101i 73 83 99 106 130 137 138 178 191 214 236 251 287 311 337 409 500 549 613 617 620 630 725 738 759 763 795 858 910 942 946 964 1001 1030 1039 1093 1160 1175 1200 1236 1268 1305 1315 1327 1360 1375 1393 1398 1420 1425 2665 2866 2892 2918 2934 2969 2999 3003 3017 3058 3071 3088", "structure_Å": "Al1 0.00 0.00 1.86; C2 -0.40 0.29 3.77; H3 -0.65 -0.64 4.30; H4 -1.27 0.96 3.85; H5 0.44 0.78 4.30; C6 1.21 -5.39 3.07; H7 2.22 -5.78 3.25; H8 0.54 -5.82 3.83; H9 0.86 -5.80 2.09; C10 1.15 -3.87 3.09; H11 1.31 -3.53 4.14; H12 0.13 -3.53 2.83; C13 2.16 -3.11 2.24; C14 3.55 -3.47 2.12; H15 3.95 -4.40 2.53; C16 4.37 -2.23 2.12; H17 5.38 -2.23 2.56; C18 3.49 -1.11 2.20; H19 3.76 -0.16 2.66; C20 2.09 -1.61 2.28; H21 1.50 -1.22 3.13; Al(s) -1.75 1.23 -0.04; Al(s) 1.67 -1.18 0.11; Ru(s) 0.86 1.34 -0.03; Ru(s) -0.99 -1.26 -0.03; Ru(s) 2.59 -3.67 0.08; Ru(s) 4.33 -1.24 0.10"}}, "doubts": ["Some of these results are doubtful; see the notes after them."], "notes_on_the_results": {"doubts": ["Al(EtCp)(CH3)* has a ring that lies on the slab, and holds its Al by only one carbon, so it's well on the way to splitting."]}, "run_times": ["a search for a fragment's poses with the learned potential PET-MAD (85 atoms): 680 s on 16 vCPUs (Intel Xeon).", "a search for a step's saddles with the learned potential PET-MAD (85 atoms): 654 s on 16 vCPUs (Intel Xeon).", "rev-vdW-DF2 search for a saddle and its ends in our DFT code, with the learned potential PET-MAD choosing the steps, 2 runs (85 atoms): 501 to 573 s each on 16 vCPUs (AMD EPYC, Intel Xeon).", "rev-vdW-DF2 relaxation of a slab in our DFT code (64 atoms): 22 s on 16 vCPUs (AMD EPYC).", "rev-vdW-DF2 single point on a slab in our DFT code, with a search for lower electronic states, 3 runs (64 to 85 atoms): 15 to 615 s each on 16 vCPUs (AMD EPYC, Intel Xeon).", "r²SCAN+rVV10 single point on a slab in our DFT code, with a search for lower electronic states, 2 runs (64 to 85 atoms): 109 to 202 s each on 16 vCPUs (AMD EPYC, Intel Xeon).", "optB88-vdW single point on a slab in our DFT code, with a search for lower electronic states, 2 runs (64 to 85 atoms): 29 to 45 s each on 16 vCPUs (AMD EPYC, Intel Xeon).", "RPBE single point on a slab in our DFT code, with a search for lower electronic states, 2 runs (64 to 85 atoms): 24 to 30 s each on 16 vCPUs (AMD EPYC).", "searches for saddles and their ends with a learned potential, and not DFT (85 atoms): 22 s on one shared H100.", "rev-vdW-DF2 force constants of an adsorbate by finite differences in our DFT code, 4 runs (85 atoms): 398 to 914 s each on 16 vCPUs (AMD EPYC, Intel Xeon)."]}